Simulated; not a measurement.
{"formula": "YMnO3", "space_group": "P6_3cm", "property": "the band gap in LAK, TASK, mTASK or HLE17, semilocal stand-ins for a hybrid", "method": {"name": "a meta-GGA made for gaps, starting from the crystal as relaxed in r²SCAN+U (U = 1.7 eV on Mn)", "program": "VASP 6.6.1", "settings": {"functional": "HLE17"}, "run_in": "HLE17", "in_general": "Each meta-GGA is self-consistent on the ground state's structure and magnetic order, without spin–orbit coupling. Against measured gaps, our mean signed errors for s–p semiconductors and for insulators over 4.5 eV were: TASK +0.1 and −0.5 eV, mTASK +0.4 and +0.5, LAK −0.2 and −2.4, HLE17 −0.3 and −1.7, and r²SCAN −0.6 and −2.5. All were low for oxides with empty d shells, and TASK averaged −0.7 in oxides and fluorides. VASP gives the levels, and our own scripts find the band edges. Any check in GPAW calls Libxc through a wrapper of our own for LAK and HLE17, and makes some of its PAW files afresh.", "caveats": ["HLE17's authors scaled its exchange and correlation empirically, partly to match semiconductors' measured band gaps, and this crystal may have been among those used."]}, "structure": {"cell": {"a": 6.138, "c": 11.446}, "sites": [["Y", "2a", 0, 0, 0], ["Y", "4b", "1/3", "2/3", 0.044], ["Mn", "6c", 0.3338, 0, 0.2753], ["O", "2a", 0, 0, 0.2986], ["O", "4b", "1/3", "2/3", 0.2561], ["O", "6c", 0.3066, 0, 0.1122], ["O", "6c", 0.3596, 0, 0.4383]], "relaxed_in": "r²SCAN+U (U = 1.7 eV on Mn)", "starting_structure": "a measured one from the Crystallography Open Database"}, "values": {"band_gap_in_HLE17_in_eV": 0.92, "excess_of_the_least_direct_gap_over_the_band_gap_in_HLE17_in_eV": 0}, "notes_on_the_results": {"notes": ["Band gap in HLE17, by VASP, on the structure and in the magnetic order that r²SCAN+U gave: 0.92 eV, direct, at Γ. Both edges belong to the majority spin. It has no U, but was started by a run in r²SCAN with one, in the ground state's filling of the d orbitals, and kept that filling.", "Band gap in r²SCAN+U itself, by our DFT code in the ground state: 1.30 eV, direct, at Γ.", "Moments within atomic spheres in HLE17: Mn 3.38 μB (r²SCAN+U has 3.25)."], "on_the_method": {"caveats": ["Its ground state is ferrimagnetic by opposed spins, unequal in size or number, on sites that are all alike in the starting structure."]}}, "run_times": {"this_calculation": ["VASP, HLE17 ground state and band-edge search, including its r²SCAN+U start (30 atoms, 32 k-points, spin-polarised): 98 min on 16 vCPUs (AMD EPYC)."]}}